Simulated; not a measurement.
{"formula": "Ag2CdSiTe4", "space_group": "I-42m", "property": "surface energy and band edges", "of": {"face": "(1 0 1)", "termination": "half a plane of Cd, with Te at 0.85 Å beneath it as cut"}, "method": {"name": "r²SCAN+rVV10 on a slab", "program": "dft"}, "notes": ["The cut leaves half of one plane on each side, and a face that ends in a whole plane can have very different values.", "The cut breaks 4.5 Ag–Te (2.75 Å) and 4.5 Cd–Te (2.86 Å) bonds per nm², for the two new faces together.", "The slab is bare and stoichiometric. A learned potential (PET-OMat) chose its cut and starting positions, from which r²SCAN+rVV10 relaxed it.", "The values leave out spin–orbit coupling.", "The remaining notes are on the crystal's structure and ground state.", "r²SCAN+rVV10 puts Cu's and Ag's filled d levels too high, so such a compound's gap is typically 0.6 to 1.1 eV too narrow, and can close.", "With spin–orbit coupling a gap in r²SCAN+rVV10 is usually too narrow, so it needn't be nearer the real one than the gap without."], "caution": "Some of these results are doubtful; see the notes after them.", "structure": {"cell": {"a": 6.269, "c": 12.613}, "sites": [["Ag", "4d", 0, 0.5, 0.25], ["Cd", "2a", 0, 0, 0], ["Si", "2b", 0, 0, 0.5], ["Te", "8i", 0.2276, 0.2276, 0.3785]], "relaxed_in": "r²SCAN+rVV10", "starting_structure": "a calculated one, made by putting other elements into a structure from the Materials Project or the Crystallography Open Database and relaxing it with the learned potential PET-OMat", "slab": {"atoms": 48, "thickness_A": 16.8, "surface_cell": {"a": 6.27, "b": 14.08, "gamma": 90.0}}}, "values": {"surface_energy_J_per_m2": null, "ionisation_energy_eV": null, "electron_affinity_eV": null}, "ground_state": {"method": "r²SCAN+rVV10", "program": "dft", "energy_above_hull_meV_per_atom": 13, "magnetic_order": "none"}, "notes_on_the_results": {"notes": ["More than 3.5 Å below the face, neighbouring atoms move 0.5 Å against each other as the slab relaxes, so it may no longer be a piece of this crystal. So its figures are unreliable, and none is given as a value."], "on_the_method": {"known_error": "None applies, since it gives no value."}}, "run_times": {"this_property": ["The learned potential PET-OMat, first guess at the structure, which DFT may not use (8 atoms): 7 s on 4 vCPUs (AMD EPYC).", "The learned potential PET-OMat, screening and relaxations of candidate slabs, 3 runs (at most 128 atoms): from 50 s (1 face) to 3.1 min (13 faces) on 16 vCPUs, summing to 5.8 min.", "r²SCAN+rVV10 relaxation in a fixed cell (16 atoms, 16 k-points, cell with vacuum, 5 steps): 62 s on 4 vCPUs (Intel Xeon 6975P-C).", "r²SCAN+rVV10 relaxation in a fixed cell, 6 runs (cell with vacuum): from 35 s (24 atoms, 16 k-points, 6 steps) to 3.2 min (64 atoms, 6 k-points, 7 steps) on 16 vCPUs (AMD EPYC), summing to 11 min.", "r²SCAN+rVV10 single point, 8 runs: from 23 s (16 atoms, 9 k-points, cell with vacuum) to 65 s (16 atoms, 80 k-points) on 4 vCPUs, summing to 5.9 min.", "r²SCAN+rVV10 single point, 16 runs: from 15 s (24 atoms, 25 k-points, cell with vacuum) to 6.0 min (80 atoms, 28 k-points, cell with vacuum) on 16 vCPUs (AMD EPYC), summing to 32 min.", "r²SCAN+rVV10 single point with band energies, 3 runs (cell with vacuum): from 37 s (24 atoms, 25 k-points, bands at 16 k-points) to 6.9 min (64 atoms, 12 k-points, bands at 17 k-points) on 16 vCPUs (AMD EPYC), summing to 9.3 min.", "r²SCAN+rVV10 single point with band energies (8 atoms, 75 k-points, bands at 1 k-point): 9 s on 4 vCPUs (AMD EPYC).", "HSE06 single point with band energies (8 atoms, 75 k-points, bands at 2 k-points): 43 s on 16 vCPUs (AMD EPYC).", "HSE06 single point, 3 runs: from 30 s (8 atoms, 75 k-points) to 18 min (24 atoms, 6 k-points, cell with vacuum) on 16 vCPUs (AMD EPYC), summing to 22 min.", "HSE06 single point (48 atoms, 6 k-points, cell with vacuum): 39 min on 32 vCPUs (AMD EPYC).", "Together these used 43 vCPU-hours.", "These runs were for 5 cuts of its faces together."]}}